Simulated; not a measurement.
{"formula": "Ba2LaBiO6", "space_group": "R-3", "property": "band gap under pressure", "method": {"name": "r²SCAN, from cells of slightly less and more volume with the shape and atoms relaxed, at 0 K", "program": "dft", "known_error": "In our tests of r²SCAN on nine mostly stiff crystals without moments, the gap's dE/d ln V was on average 1.0 eV from the measured one and its dE/dP 7 meV per GPa, though a soft crystal's error per GPa can be many times that."}, "notes": ["The slopes leave out spin–orbit coupling, which can change them.", "The remaining notes are on the crystal's structure and ground state.", "The gap in r²SCAN is typically 20 to 30% too narrow, by our tests."], "caution": "Some of these results are doubtful; see the notes after them.", "values": {"gap_slope_with_pressure_meV_per_GPa": null, "gap_slope_with_log_volume_eV": null, "least_direct_gap_slope_with_log_volume_eV": -7.02, "hydrostatic_bulk_modulus_GPa": 114}, "structure": {"cell": {"a": 6.264, "c": 15.058}, "sites": [["Ba", "6c", 0, 0, 0.2532], ["La", "3a", 0, 0, 0], ["Bi", "3b", 0, 0, 0.5], ["O", "18f", 0.0236, 0.4466, 0.2471]], "relaxed_in": "r²SCAN", "starting_structure": "a guess, made by putting other elements into another crystal's structure, and relaxing or resizing it with learned potentials"}, "ground_state": {"method": "r²SCAN", "program": "dft", "energy_above_hull_meV_per_atom": 0, "band_gap_eV": 2.78, "band_gap_with_spin_orbit_eV": 2.72, "magnetic_order": "none"}, "notes_on_the_results": {"notes": ["With 2% less and more volume (steps of 0.02 in ln V), and the shape and atoms relaxed, the pressure changes by +2.38 and −2.18 GPa, which is a bulk modulus of 114 GPa. Each 1% of volume changes a by 0.28% and c by 0.43%.", "The r²SCAN gap changes by +82 meV when squeezed and by −112 meV when stretched. Those make no single slope, as the top of the valence bands moves to another k-point when stretched. The squeezed side alone gives a dE/d ln V of −4.12 eV and the stretched side −5.61, and neither counts as a result.", "The least direct gap changes by +142 meV when squeezed and by −139 meV when stretched, so its dE/d ln V is −7.02 eV and its dE/dP is 61.6 meV per GPa.", "Its elastic constants didn't settle whether the structure is mechanically stable, and these results are for it with its symmetry kept."]}, "run_times": {"this_property": ["r²SCAN relaxation in a fixed cell, 5 runs (10 atoms, 6×6×6 k-mesh): from 8 s (1 step) to 12 s (3 steps) on 16 vCPUs (AMD EPYC), summing to 54 s.", "r²SCAN single point with band energies, 3 runs (10 atoms, 4×4×4 k-mesh): from 10 s (bands at 43 k-points) to 12 s (bands at 44 k-points) on 4 vCPUs (AMD EPYC), summing to 33 s.", "Together these used 17 vCPU-minutes."]}}